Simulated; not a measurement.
{"formula": "CaAu2SnS4", "space_group": "I222", "property": "refractive index and optical absorption", "method": {"name": "r²SCAN+rVV10 by independent particles, moved to HSE06's gap, without excitons, local fields, phonons or spin–orbit coupling", "program": "dft", "known_error": "In our tests on 54 crystals with direct gaps over 1.2 eV, it missed the refractive index measured below the gap by 3% on average, while Abbe numbers were about a quarter too high, and absorption near the edge was often only half the measured."}, "notes": ["Local fields would lower the index and the absorption most for light polarised perpendicular to its layers. In our tests on four layered semiconductors, that index less the one within the layers was 0.2 to 0.6 too high, so a large birefringence may be half the real one, and a small one many times too small or of the wrong sign. If p, d or f levels of Au form a band edge, spin–orbit coupling mixes them, which can brighten a weak or forbidden transition, though not one that parity forbids, and can shrink the spread between polarisations.", "The onsets share the error of HSE06's gap. In our tests on 150 semiconductors to which it gave 1 to 4 eV, HSE06 missed the measured gap by 0.3 eV on average, and was up to about 1 eV too narrow in ionic ones.", "Coordinates of k are in the reciprocal axes of the conventional cell.", "The remaining notes are on the crystal's structure and ground state.", "The gap in r²SCAN+rVV10 is typically 20 to 30% too narrow, by our tests."], "caution": "Some of these results are doubtful; see the notes after them.", "structure": {"cell": {"a": 6.436, "b": 7.096, "c": 8.528}, "sites": [["Ca", "2a", 0, 0, 0], ["Au", "4h", 0.5, 0.2819, 0], ["Sn", "2d", 0, 0.5, 0], ["S", "8k", 0.2091, 0.2891, 0.8404]], "relaxed_in": "r²SCAN+rVV10", "starting_structure": "a calculated one from the Alexandria database"}, "values": {"refractive_index_at_long_wavelengths": 2.53, "electronic_permittivity": 6.4, "refractive_index_at_589_nm": 2.72, "refractive_index_at_589_nm_by_polarisation": {"along a": 2.82, "along b": 2.63, "along c": 2.71}, "birefringence_at_long_wavelengths": 0.178, "birefringence_at_589_nm": 0.189, "abbe_number": null, "onset_of_direct_absorption_at_1_per_μm_eV": 2.93, "onset_above_band_gap_eV": 1.04, "onset_of_direct_absorption_at_10_per_μm_eV": 3.18, "direct_absorption_at_589_nm_per_μm": 0, "efficiency_of_an_ideal_solar_cell_0.5_μm_thick_by_direct_absorption_percent": 4.9}, "ground_state": {"method": "r²SCAN+rVV10", "program": "dft", "energy_above_hull_meV_per_atom": 90, "magnetic_order": "none"}, "notes_on_the_results": {"notes": ["Every transition is moved up by 0.58 eV, which makes the least direct gap 2.44 eV, as in HSE06. The band gap in HSE06 is 1.90 eV, and without phonons nothing is absorbed between the two.", "The transition across r²SCAN+rVV10's least direct gap, at the zone-boundary point k = (0, 0, 1), is weak: its Kane energy 2|p|²/m is 0.15 eV, as a mean over polarisations (0.00 along a, 0.45 along b and 0.00 along c). The first transition at that point whose mean Kane energy is 1 eV or more lies 0.77 eV higher.", "Direct absorption that is under 1 per μm, but can still matter in a thick piece, begins at the least direct gap of 2.44 eV.", "Some polarisation reaches 1 per μm at 2.70 eV, and at 3.02 eV all of them do, a spread of 0.32 eV. By axis, it is first reached at 3.02 eV along a, 2.70 eV along b and 3.01 eV along c.", "Up to 9 eV, the mean ε₂, smoothed, has peaks of 7.3 at 4.4 eV and 10 at 5.6 eV.", "The mean index rises by 0.1885 from 656 to 486 nm, for an Abbe number of 9.1, which doesn't count, since the crystal absorbs at or near those wavelengths.", "Sunlight (AM1.5G) offers 17.0 mA/cm² above the band gap of 1.90 eV, of which a film 500 nm thick on a mirror, with no reflection at its front, absorbs 3.5 by direct transitions. With only the radiative loss of a perfect absorber with that gap, a film's efficiency would be 4.9%. With so indirect a gap a real film also absorbs with a phonon's help, as silicon does, and could be far more efficient.", "Spin–orbit coupling, which is left out, narrows the least direct gap by 0.08 eV, and may move the onsets by as much."]}, "run_times": {"this_property": ["HSE06 single point with band energies (8 atoms, 108 k-points, bands at 2 k-points): 61 s on 16 vCPUs (AMD EPYC).", "r²SCAN+rVV10 single point with independent-particle optics, 2 runs (8 atoms, 96 k-points): 23 s (1 k-point for the optics, 20 empty bands) and 3.3 min (42 empty bands) on 4 vCPUs (AMD EPYC).", "Together these used 31 vCPU-minutes."]}}